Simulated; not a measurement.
{"formula": "Ni2CoSe2", "space_group": "Ibam", "property": "relaxed structure and formation energy", "method": {"name": "r²SCAN", "program": "dft", "known_error": "On magnetic metals in our tests, it missed measured formation enthalpies by 0.08 eV per atom and volumes by 2% on average. Its competing phases and elements may have used any of our builds. Put on one zero, their energies agreed within 0.13 meV per atom in nine of ten, but about one magnetic run in fifty ended in another state."}, "notes": ["A learned potential took the relaxation's first steps, and DFT finished it. No distortion of lower symmetry was looked for, except any that an order of spins or orbitals brings, so the crystal may be unstable against one.", "The hull is built from a list of measured and predicted phases of these elements, in the same method. Most of those were relaxed by a learned potential and then loosely by DFT, which in a few left the potential's cell as it was.", "In our tests the cohesive energies of 22 transition metals missed by 0.4 eV per atom on average, and a compound carries its elements' errors in proportion.", "The states at the Fermi level are averaged over about 0.1 eV.", "The formation energy is relative to ferromagnetic fcc Ni, ferromagnetic fcc Co (lower in r²SCAN than its usual form) and trigonal Se.", "Our list of phases has no other structure of this formula, so none was compared."], "caution": "Some of these results are doubtful; see the notes after them.", "structure": {"cell": {"a": 5.741, "b": 9.827, "c": 4.882}, "sites": [["Ni", "8j", 0.1331, 0.3892, 0], ["Co", "4a", 0, 0, 0.25], ["Se", "8j", 0.2367, 0.1428, 0]], "relaxed_in": "r²SCAN", "before_relaxation": {"source": "a calculated one from the Alexandria database", "space_group": "Ibam", "cell": {"a": 5.766, "b": 9.875, "c": 4.902}, "sites": [["Ni", "8j", 0.131, 0.3909, 0], ["Co", "4a", 0, 0, 0.25], ["Se", "8j", 0.2335, 0.1452, 0]]}}, "values": {"formation_energy_eV_per_atom": -0.151, "energy_above_hull_meV_per_atom": 128, "cohesive_energy_eV_per_atom": 3.97, "band_gap_eV": 0.0, "states_at_fermi_level_per_eV_per_atom": 0.36, "unenhanced_sommerfeld_coefficient_mJ_per_K2_per_mol_of_atoms": 0.85, "density_g_per_cm3": 8.06, "volume_Å3_per_atom": 13.77, "magnetic_order": "antiferromagnetic", "kind_of_order_is_decided_in_this_method": true, "net_moment_μB_per_formula_unit": 0.0, "dimensions_of_bonding": 3, "is_polar": false, "nearest_neighbours_Å": {"Co–Se": 2.3, "Ni–Se": 2.3}, "neighbours": {"Ni": "5 Se at 2.30 to 2.60 Å, 3 Ni (1 at 2.66 and 2 at 2.88 Å) and 2 Co at 2.67 Å", "Co": "4 Se at 2.30 Å, 2 Co at 2.44 Å and 4 Ni at 2.67 Å [CoSe₄ tetrahedron, angles 105 to 116°]", "Se": "5 Ni at 2.30 to 2.60 Å and 2 Co at 2.30 Å"}, "lowest_mixture_of_other_formulas": [{"formula": "NiSe", "space_group": "P6_3/mmc", "share_of_atoms": 0.622, "formation_energy_eV_per_atom": -0.348, "structure_is_from": "the Materials Project"}, {"formula": "Co3Ni", "space_group": "P6_3/mmc", "share_of_atoms": 0.222, "formation_energy_eV_per_atom": -0.021, "structure_is_from": "the Materials Project"}, {"formula": "Ni3Co3Se8", "space_group": "R-3m", "share_of_atoms": 0.156, "formation_energy_eV_per_atom": -0.373, "structure_is_from": "Alexandria"}], "energy_above_that_mixture_meV_per_atom": 128}, "notes_on_the_results": {"notes": ["Through its 5 Se, Ni shares edges with 7 Ni and 2 Co, and corners with 6 Ni (Ni–Se–Ni 112 to 177°) and 6 Co. Through its 4 Se, Co shares edges with 4 Ni and 2 Co, and corners with 12 Ni.", "The relaxed crystal is itself among the listed phases, one built by analogy with a form of CoPd₂Se₂.", "DFT often gives a metal weak moments that the real one lacks, so this one's may not be real."]}, "run_times": {"relaxation_and_ground_state": ["The learned potential PET-OMat, first guess at the structure, which DFT may not use (10 atoms): 8 s on 4 vCPUs (AMD EPYC).", "r²SCAN single point, 10 runs (10 atoms): from 18 s (72 k-points, spin-polarised) to 58 s (320 k-points, spin-polarised, light settings) on 4 vCPUs (AMD EPYC), summing to 5.7 min.", "r²SCAN single point, 20 runs (spin-polarised): from 10 s (10 atoms, 384 k-points, light settings) to 40 s (20 atoms, 192 k-points, light settings) on 16 vCPUs, summing to 7.7 min.", "r²SCAN relaxation, 3 runs (spin-polarised): from 23 s (10 atoms, 240 k-points, 8 steps) to 49 s (20 atoms, 360 k-points, 5 steps) on 16 vCPUs (AMD EPYC), summing to 96 s.", "r²SCAN single point (10 atoms, 320 k-points, spin-polarised, light settings): 3.8 min on 16 vCPUs (AMD EPYC).", "r²SCAN relaxation (10 atoms, 240 k-points, spin-polarised, 10 steps): 5.9 min on 16 vCPUs (AMD EPYC).", "r²SCAN single point with band energies (20 atoms, 360 k-points, bands at 177 k-points, spin-polarised): 91 s on 16 vCPUs (Intel Xeon).", "Together these used 5.9 vCPU-hours."]}}